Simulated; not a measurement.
{"what": "Modifying a surface, as before an etch: added HBr, on bare bixbyite In₂O₃(111)", "coverage": "9 HBr molecules in the cell, which is 5.1 per nm², or 9 for each (1×1) cell of the unreconstructed face", "series": "The coverage changes, through 1, 3, 6, 9, 12 and 18 in the cell.", "method": "Plane-wave PAW DFT in our DFT code, with a smooth cutoff centred on 570 eV, a Γ-centred 2×2 mesh, a dipole correction, and Gaussian smearing of 0.02 eV, extrapolated to zero. Slabs and gases were relaxed in r²SCAN+rVV10. RPBE, rev-vdW-DF2 and HSE06 are single points on the r²SCAN+rVV10 structures and lattice, and of those only rev-vdW-DF2 has dispersion. The cell keeps the untreated lattice, so a modified layer can be strained. Energies have no zero-point, thermal or spin–orbit terms, and none is a barrier. Each slab's energy had a search for lower electronic states, spin-polarised ones included (a lighter one in HSE06). Each gas is the lowest of a few shapes, in each functional's own lowest spin, which needn't be the measured ground state.", "starting_surface": "In₄₈O₇₂, over 177.7 Å². The slab was cut from the bulk crystal, with 3 trilayers, of which the lowest is held. Its back is bare and relaxed.", "search": "Basin hopping with short anneals, on the learned potentials PET-MAD-XS and PET-MAD-S (1.6), which have no spin, tried 13,548 structures, with the added atoms on the surface, in its bonds and beneath it. From the lowest, 200 more were tried on another learned potential. The lowest structures at a neighbouring coverage (after a further search) and with other added elements were also tried here, first on a learned potential. The structure shown was missed by this coverage's own search, and found by a further search from a neighbouring coverage's lowest. The surface's own atoms could move, but none was added or lost. A structure didn't count if a molecule had come off (but for a hydride that hydrogen bonds hold), if two like added atoms had bonded, if one lay among the held atoms, or if it stood over 6 Å above the starting top. DFT calculated 22 of them and relaxed 16, with PET-MAD-S choosing the optimiser's steps. The lowest in this cell needn't be the real surface's form, nor one that it can reach.", "known_errors": "This surface's values haven't been checked against measurements. On elemental metals, r²SCAN+rVV10 overbound 14 measured adatoms by a mean 12% of their bonds (0.41 eV), and RPBE erred by 5%. Against nine measured enthalpies of reactions among main-group gases, the bare electronic energies were off by a mean 2% (0.16 eV) in r²SCAN+rVV10, 8% in RPBE, 5% in rev-vdW-DF2 and 2% in HSE06. Against four of tungsten's fluorides, which also lack spin–orbit coupling, r²SCAN+rVV10 overbound by a mean 7% (0.9 eV). Removal energies haven't been checked against measurements, and aren't etch rates. They can jump by several eV between coverages, with how well the hole heals. Of about 1,600 whose remaining atoms another calculation also reached, a fifth were over 10% lower with the rest in its lowest known form. RPBE's removal energies can be far below the others'. In one test each on Si, TiN and HfO₂, relaxing the slabs in RPBE at its own volume raised them by 1, 5 and 19% (up to 0.65 eV), which closed under a fifth of that difference. A second search, twice as hard and from another seed, ended over 0.05 eV a cell above or below the first in 3 of 78 plain overlayers, and in 33 of 76 rebuilt layers. Those 33 differed by a median 3% of the mean reaction energy (0.04 eV), and four by over 10%. On the same structures and one k-point, VASP differed from our DFT code by a mean 0.7% in both 173 reaction energies (0.01 eV) and 100 removal energies (0.03 eV). Lower structures can still have been missed. A rebuilt layer's shift of levels depends on the structure that its search ended in, which all the methods share. In 76 such layers a second search moved it by a mean 22% (0.24 eV) in r²SCAN+rVV10, and by up to 2 eV, with a change of sign. It moved 78 plain overlayers' shifts by a mean 4%, and seven of those by 0.05 to 0.5 eV.", "lowest_structure_in_r²SCAN+rVV10": "Back bonds broken in the cell: 10. Added atoms that lie beneath a neighbour, other than H on N, O or a halogen: 0. Atoms other than H, N, O, S and halogens that lie over 1.2 Å from the starting places that they best match: 2 In (up to 6.2 Å; 2 lifted by over 1.5 Å, and at most 3.0). Still whole: 0 of the 9 HBr. New bonds among the surface's own atoms: 5 In–O.", "reaction_energies_eV (negative is downhill)": [{"reaction": "HBr(g) → HBr(surface, split or whole)", "mean_from_the_starting_surface": {"r²SCAN+rVV10": -2.01, "RPBE": -1.29, "rev-vdW-DF2": -1.76, "HSE06": -1.75}, "methods_on_its_sign": "they agree", "mean_from_6_to_9_in_the_cell": {"r²SCAN+rVV10": -1.43, "RPBE": -1.05, "rev-vdW-DF2": -1.3, "HSE06": -1.31}}], "taking_off_an_atom": {"about": "The energy to take one atom of the surface into the gas, alone or with ligands from within 5 Å. PET-MAD-S ranked up to 12 unlike atoms that have enough within that reach, mostly with only their own and the nearest others, and DFT relaxed what the easiest of those left behind. That had no further search, so each value is an upper bound on its reaction's energy in this cell. A lone atom was taken from a modified site. Bonds and moves are net changes, since a like atom can drop into the hole. Only these products were tried.", "from_this_surface": [{"leaves_as": "InBr₃(g)", "its_unpaired_electrons_in_r²SCAN+rVV10": 0, "energy_eV": {"r²SCAN+rVV10": 2.45, "RPBE": 0.77, "rev-vdW-DF2": 2.08, "HSE06": 1.47}, "methods_on_the_sign": "they agree", "bonds_cut": {"In–O": 1, "In–Br": 1}, "its_ligands": "It had 3 of its 3 ligands already.", "atoms_tried": 9, "largest_move_of_the_rest_Å": 1.27}, {"leaves_as": "H₂O(g)", "its_unpaired_electrons_in_r²SCAN+rVV10": 0, "energy_eV": {"r²SCAN+rVV10": 1.47, "RPBE": 0.55, "rev-vdW-DF2": 1.17, "HSE06": 1.04}, "methods_on_the_sign": "they agree", "bonds_cut": {"In–O": 2, "O–H": 1}, "its_ligands": "It had 1 of its 2 ligands, and took 1 from other atoms.", "atoms_tried": 12, "largest_move_of_the_rest_Å": 0.47, "with_the_rest_in_its_lowest_known_form": {"about": "Another calculation reached a lower structure of the remaining atoms, by taking H₂O off the surface with added HBr (9 in the cell), in another structure of that surface. Getting there from this one may take several hops, which weren't calculated.", "energy_eV": {"r²SCAN+rVV10": 1.03, "RPBE": 0.98, "rev-vdW-DF2": 0.95, "HSE06": 0.92}}}]}, "the_modified_layer": {"about": "All in r²SCAN+rVV10, as means over each group. For the surface's own atoms, two numbers are the values before and after the modification. Bonds are judged by distance. A back bond joins two of the starting surface's atoms, other than H and terminal groups, and counts as broken once it's 25% longer or another atom has gone into it. ICOHP (more negative for a stronger covalent bond, and not a bond energy) and the bond order ICOBI come from our DFT code's own, still provisional projection, and compare only between bonds of the same elements. Bader's charges are left out where their basins are in doubt. Löwdin's depend on the projection, and show only trends.", "added_atoms": [{"atoms": "4 Br, bonded to 2 In", "height_over_those_Å": 1.75, "Bader_charge_e": -0.59, "Löwdin_charge_e": -0.22, "Br–In": {"length_Å": 2.806, "range_Å": [2.62, 3.02], "ICOHP_eV": -2.89, "ICOBI": 0.44}}, {"atoms": "4 Br, bonded to 1 In", "height_over_those_Å": 1.15, "Bader_charge_e": -0.53, "Löwdin_charge_e": -0.26, "Br–In": {"length_Å": 2.526, "range_Å": [2.44, 2.7], "ICOHP_eV": -5.22, "ICOBI": 0.82}}, {"atoms": "1 Br, bonded to 3 In", "height_over_those_Å": 1.98, "Bader_charge_e": -0.58, "Löwdin_charge_e": -0.2, "Br–In": {"length_Å": 2.946, "range_Å": [2.92, 2.98], "ICOHP_eV": -2.1, "ICOBI": 0.34}}, {"atoms": "9 H, bonded to 1 O", "height_over_those_Å": 0.73, "Bader_charge_e": 0.6, "Löwdin_charge_e": 0.4, "H–O": {"length_Å": 0.97, "ICOHP_eV": -9.22, "ICOBI": 0.78}}], "lowest_and_highest_added_atom_over_the_starting_top_Å": [-2.01, 3.12], "mean_distance_to_the_nearest_like_added_atom_Å": {"H": 2.92, "Br": 3.87}, "the_surface's_atoms": [{"atoms": "8 In, bonded to 1 Br of the added atoms", "rise_Å": 0.11, "Bader_charge_e": [1.89, 1.91], "change_of_Löwdin_charge_e": -0.09, "back_bonds_an_atom": {"before": 5.0, "kept": 5.0}, "kept_back_bonds": {"to": "O", "length_Å": [2.148, 2.186], "ICOHP_eV": [-3.83, -3.46], "ICOBI": [0.483, 0.415]}}, {"atoms": "1 In, bonded to 2 Br of the added atoms", "rise_Å": 0.07, "Bader_charge_e": [1.9, 1.86], "change_of_Löwdin_charge_e": -0.17, "back_bonds_an_atom": {"before": 5.0, "kept": 4.0, "broken": 1.0}, "kept_back_bonds": {"to": "O", "length_Å": [2.161, 2.162], "ICOHP_eV": [-3.73, -3.57], "ICOBI": [0.468, 0.436]}}, {"atoms": "1 lifted In, bonded to 2 Br of the added atoms", "rise_Å": 2.07, "Bader_charge_e": [1.91, 1.76], "change_of_Löwdin_charge_e": -0.21, "back_bonds_an_atom": {"before": 5.0, "kept": 1.0, "broken": 4.0, "new": {"O": 3.0}}, "kept_back_bonds": {"to": "O", "length_Å": [2.146, 2.162], "ICOHP_eV": [-4.16, -3.46], "ICOBI": [0.547, 0.432]}}, {"atoms": "1 lifted In, bonded to 3 Br of the added atoms", "rise_Å": 3.02, "Bader_charge_e": [1.91, 1.56], "change_of_Löwdin_charge_e": -0.43, "back_bonds_an_atom": {"before": 5.0, "kept": 0.0, "broken": 5.0, "new": {"O": 1.0}}}, {"atoms": "8 O, bonded to 1 H of the added atoms", "rise_Å": 0.12, "Bader_charge_e": [-1.26, -1.27], "change_of_Löwdin_charge_e": 0.07, "back_bonds_an_atom": {"before": 3.2, "kept": 2.5, "broken": 0.8, "new": {"In": 0.1}}, "kept_back_bonds": {"to": "In", "length_Å": [2.164, 2.22], "ICOHP_eV": [-3.86, -3.13], "ICOBI": [0.486, 0.361]}}, {"atoms": "1 lifted O, bonded to 1 H of the added atoms", "rise_Å": 1.78, "Bader_charge_e": [-1.26, -1.23], "change_of_Löwdin_charge_e": 0.03, "back_bonds_an_atom": {"before": 3.0, "kept": 1.0, "broken": 2.0, "new": {"In": 1.0}}, "kept_back_bonds": {"to": "In", "length_Å": [2.146, 2.162], "ICOHP_eV": [-4.16, -3.46], "ICOBI": [0.547, 0.432]}}], "broken_back_bonds_in_the_cell": 10}, "levels_eV": {"about": "The edges are the highest filled and lowest empty levels on the mesh, from the vacuum over the top face. The whole slab's are often states of its untreated back, so the upper half's take only levels with a third or more of their weight above about the starting slab's middle, and can jump by 1 eV or more as a level crosses that share. They are a thin slab's, which may be surface states, and aren't the bulk's ionisation energy or electron affinity.", "edges": {"r²SCAN+rVV10": {"before": {"whole_slab": [-6.5, -5.09], "upper_half": [-6.5, -5.09]}, "after": {"whole_slab": [-7.3, -5.76], "upper_half": [-7.56, -4.58]}}, "HSE06": {"before": {"whole_slab": [-7.18, -4.8], "upper_half": [-7.18, -4.8]}, "after": {"whole_slab": [-8.07, -5.55], "upper_half": [-8.09, -4.35]}}}, "rise_of_the_vacuum_level_over_the_held_atoms'_potential": {"r²SCAN+rVV10": 0.86, "RPBE": 0.88, "rev-vdW-DF2": 0.72, "HSE06": 0.95}}, "other_structures": {"others_that_r²SCAN+rVV10_relaxed_to_within_0.01_to_0.2_eV_a_cell": 4, "some_with_other_sites_or_bonds (which needn't be the next lowest)": [{"r²SCAN+rVV10_energy_above_this_one_eV_a_cell": 0.05, "added_atoms": "9 H bonded to 1 O; 3 Br bonded to 1 In; 3 Br bonded to 2 In; 2 Br bonded to 3 In; 1 Br held by hydrogen bonds alone. Broken bonds of the surface's own: 4."}, {"r²SCAN+rVV10_energy_above_this_one_eV_a_cell": 0.32, "added_atoms": "9 H bonded to 1 O; 4 Br bonded to 2 In; 3 Br bonded to 1 In; 1 Br bonded to 3 In; 1 Br held by hydrogen bonds alone. Broken bonds of the surface's own: 4."}, {"r²SCAN+rVV10_energy_above_this_one_eV_a_cell": 0.6, "added_atoms": "9 H bonded to 1 O; 3 Br bonded to 1 In; 3 Br bonded to 3 In; 2 Br held by hydrogen bonds alone; 1 Br bonded to 2 In. Broken bonds of the surface's own: 0."}]}, "structure": {"about": "Relaxed in r²SCAN+rVV10, in Cartesian Å, and without its 40 deepest atoms.", "cell": [[14.324, 0.0, 0.0], [-7.162, 12.405, 0.0], [0.0, 0.0, 27.0]], "added": ["Br 4.05 7.41 13.06", "Br 0.45 1.16 13.02", "Br -3.20 11.25 12.85", "Br 6.98 9.75 12.67", "H 8.09 6.73 11.68", "Br -4.07 8.06 11.01", "Br 1.95 4.89 10.98", "Br 2.01 11.51 10.98", "H -0.03 1.88 10.94", "H 5.56 11.27 10.94", "Br -0.06 8.26 10.74", "H 10.70 2.50 10.58", "H 4.05 1.82 10.44", "H 9.06 4.51 10.16", "H 5.39 4.88 10.16", "Br 6.63 2.37 9.97", "H 8.92 3.47 7.94", "H 5.61 2.98 7.93"], "others": ["In -5.53 11.54 12.11", "O 7.33 6.29 11.26", "In 5.57 7.55 11.16", "O 3.22 1.49 10.07", "O -5.59 11.37 10.03", "O 5.48 11.42 9.98", "O 11.31 2.06 9.98", "O 0.02 1.94 9.96", "O 5.35 5.75 9.73", "O 6.74 8.34 9.57", "O 3.89 8.15 9.53", "O -1.97 5.01 9.43", "O -1.82 11.60 9.36", "O 9.12 4.91 9.29", "In 10.85 0.15 9.12", "In 1.87 2.88 9.12", "In 8.67 9.40 9.10", "In 7.46 6.29 9.08", "In 0.10 12.37 8.92", "In -3.55 6.30 8.90", "In 0.00 0.00 8.89", "In 3.39 6.08 8.88", "In 2.03 9.11 8.80", "In -3.76 12.20 8.80", "In -1.56 3.06 8.77", "In -0.30 6.12 8.75", "In -1.68 9.62 8.73", "In 5.30 9.54 8.61", "O 1.56 7.00 8.35", "O 0.38 10.30 8.33", "O -1.95 7.58 8.32", "O 9.04 7.49 8.21", "O 9.10 0.72 8.19", "O 3.28 4.09 8.18", "O -3.90 10.13 8.15", "O 0.30 3.98 8.14", "O 3.56 10.65 8.12", "O 12.62 0.94 7.96", "O 1.67 0.98 7.94", "O 7.16 10.49 7.88", "O 7.03 6.00 7.04", "O 8.87 3.31 6.98", "O 5.58 3.07 6.96", "O 3.81 6.43 6.74", "O 10.81 5.89 6.73", "O 6.84 0.09 6.72", "O -3.29 12.38 6.60", "O -1.94 3.37 6.60", "O 1.93 9.02 6.51", "O -0.31 6.23 6.51", "O 5.19 9.04 6.50", "O -1.62 9.57 6.49", "In 8.71 1.14 6.19", "In 3.77 4.27 6.17", "In 8.97 6.97 6.14", "In 0.30 10.45 6.13", "In -2.03 7.44 6.12", "In 1.73 6.94 6.12", "In -3.58 10.31 6.00", "In 0.02 4.16 6.00", "In 3.53 10.35 5.96", "In 7.16 4.15 5.92", "In 12.54 1.35 5.85", "In 2.05 0.86 5.84", "In 6.87 10.20 5.78", "In 5.57 7.09 5.77", "In 10.57 4.04 5.74", "In 5.37 1.22 5.74", "O 0.29 1.97 5.49", "O 5.29 11.68 5.49", "O -5.60 11.16 5.48", "O -3.93 8.30 5.34", "O 1.93 4.87 5.33", "O 1.97 11.66 5.31", "O 10.50 1.86 5.24", "O 7.46 8.16 5.23", "O 3.51 2.37 5.23", "O 7.24 2.23 4.95", "O 5.44 5.02 4.95", "O 8.79 5.15 4.94"]}, "run_times": ["r²SCAN+rVV10 relaxation of the starting surface in our DFT code, with other functionals' single points (120 atoms): 1,735 s on 16 vCPUs (Intel Xeon).", "r²SCAN+rVV10 relaxations of a gas in our DFT code, with other functionals' single points, 3 runs (2 to 4 atoms): 99 to 800 s each on 8 vCPUs (AMD EPYC).", "relaxations with the treatment undone, on the learned potential PET-MAD-S (1.6): 34 s on 16 vCPUs (Intel Xeon 6975P-C).", "HSE06 single points in our DFT code, from r²SCAN+rVV10's states (120 atoms): 53 s on one H200.", "basin hopping on the learned potentials PET-MAD-XS and PET-MAD-S (1.6), 3 runs (138 atoms): 5,068 to 5,153 s each on 16 vCPUs (AMD EPYC).", "random changes to structures, with no calculation: 10 s on 4 vCPUs (AMD EPYC).", "relaxations with a learned potential, and not DFT, 2 runs (138 atoms): 3 to 23 s each on one shared H100.", "r²SCAN+rVV10 relaxations of a coverage's candidates in our DFT code, with other functionals' single points, 2 runs (138 atoms): 1,900 to 5,449 s each on 16 vCPUs (AMD EPYC, AMD EPYC 9755).", "r²SCAN+rVV10 relaxations of the surfaces that products leave behind, in our DFT code, with other functionals' single points (135 atoms): 3,336 s on 16 vCPUs (AMD EPYC 9755).", "HSE06 single points in our DFT code, from r²SCAN+rVV10's states (138 atoms): 134 s on one H100."]}